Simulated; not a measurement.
{"formula": "CuIn2AsTe2", "space_group": "I-4m2", "property": "surface energy and band edges", "of": {"face": "(1 0 0)", "termination": "CuIn2AsTe2, with CuIn2AsTe2 at 2.18 Å beneath it as cut"}, "method": {"name": "r²SCAN+rVV10 on a slab, with HSE06 for the band edges that are marked so", "program": "dft", "known_error": "In our tests on ten faces, ionisation energies were on average 0.4 eV off in HSE06 and 0.8 in r²SCAN, and up to 1.1 and 1.7 too low (MgO), and seven faces' affinities 0.3 and 0.4 eV off on average, and up to 0.9 and 1.2; the surface energy is untested."}, "notes": ["The band edges are the crystal's own, and leave out the face's states in the gap.", "The cut breaks 2.5 Cu–Te (2.57 Å), 2.5 In–As (2.64 Å) and 2.5 In–Te (2.81 Å) bonds per nm², for the two new faces together.", "The slab is bare and stoichiometric. A learned potential (PET-OMat) chose its cut and starting positions, from which r²SCAN+rVV10 relaxed it, with its middle held. A reconstruction may have been missed.", "The remaining notes are on the crystal's structure and ground state.", "r²SCAN+rVV10 puts Cu's and Ag's filled d levels too high, so such a compound's gap is typically 0.6 to 1.1 eV too narrow, and can close.", "With spin–orbit coupling a gap in r²SCAN+rVV10 is usually too narrow, so it needn't be nearer the real one than the gap without."], "caution": "Some of these results are doubtful; see the notes after them.", "structure": {"cell": {"a": 4.356, "c": 18.507}, "sites": [["Cu", "2a", 0, 0, 0], ["In", "4e", 0, 0, 0.3309], ["As", "2c", 0, 0.5, 0.25], ["Te", "4f", 0, 0.5, 0.5735]], "relaxed_in": "r²SCAN+rVV10", "starting_structure": "a calculated one, made by putting other elements into a structure from the Materials Project or the Crystallography Open Database and relaxing it with the learned potential PET-OMat", "slab": {"atoms": 48, "thickness_A": 17.4, "surface_cell": {"a": 4.36, "b": 18.51, "gamma": 90.0}}}, "values": {"surface_energy_J_per_m2": 0.59, "ionisation_energy_eV": 4.71, "electron_affinity_eV": 4.58, "ionisation_energy_hse06_eV": 5.05, "electron_affinity_hse06_eV": 4.43, "filled_surface_states_above_valence_top_eV": 0.34, "tensile_surface_stress_averaged_over_directions_N_per_m": 0.4, "outer_atoms_move_out_from_slab_middle_A": {"Te": 0.27, "Cu": -0.47, "As": 0.22, "In": {"least": -0.66, "greatest": -0.48}}}, "ground_state": {"method": "r²SCAN+rVV10", "program": "dft", "energy_above_hull_meV_per_atom": 2, "magnetic_order": "none"}, "notes_on_the_results": {"notes": ["The whole of the slab's own gap lies at least 0.2 eV above the crystal's gap. In a thick crystal, charge would pass between the face and the inside and bend the bands, so the ionisation energy and the affinity may be too high by about as much.", "The values leave out spin–orbit coupling, which takes the crystal's gap from 0.13 to 0.00 eV, and can move both band edges. If it inverts the bands, the real face may have states that cross the gap."]}, "run_times": {"this_property": ["The learned potential PET-OMat, first guess at the structure, which DFT may not use (6 atoms): 11 s on 4 vCPUs (Intel Xeon).", "The learned potential PET-OMat, screening and relaxations of candidate slabs, 4 runs (at most 128 atoms): from 39 s (1 face) to 3.5 min (13 faces) on 16 vCPUs (AMD EPYC), summing to 5.7 min.", "r²SCAN+rVV10 relaxation in a fixed cell, 6 runs (cell with vacuum): from 20 s (24 atoms, 16 k-points, 4 steps) to 1.9 min (48 atoms, 12 k-points, 5 steps) on 16 vCPUs (AMD EPYC), summing to 5.7 min.", "r²SCAN+rVV10 single point, 11 runs (cell with vacuum): from 10 s (24 atoms, 25 k-points) to 2.6 min (36 atoms, 78 k-points) on 16 vCPUs (AMD EPYC), summing to 11 min.", "r²SCAN+rVV10 single point, 7 runs: from 22 s (12 atoms, 100 k-points) to 3.0 min (6 atoms, 1,248 k-points) on 4 vCPUs, summing to 6.4 min.", "r²SCAN+rVV10 single point with band energies, 3 runs (cell with vacuum): from 49 s (36 atoms, 25 k-points, bands at 16 k-points) to 2.1 min (48 atoms, 14 k-points, bands at 15 k-points) on 16 vCPUs (AMD EPYC), summing to 4.8 min.", "r²SCAN+rVV10 single point with band energies, 2 runs (6 atoms, bands at 1 k-point): 12 s (72 k-points) and 14 s (147 k-points) on 4 vCPUs (AMD EPYC).", "HSE06 single point with band energies, 2 runs (6 atoms, 72 k-points): 20 s (bands at 1 k-point) and 32 s (bands at 3 k-points) on 16 vCPUs.", "HSE06 single point, 4 runs: from 14 s (6 atoms, 72 k-points) to 80 min (30 atoms, 6 k-points, cell with vacuum) on 16 vCPUs, summing to 1.7 h.", "Together these used 34 vCPU-hours.", "These runs were for 5 cuts of its faces together."]}}